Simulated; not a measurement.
{"formula": "TiPd6Al", "space_group": "P4/mmm", "property": "optical response and colour of a metal", "method": {"name": "r²SCAN", "program": "dft", "known_error": "In our tests on 21 metals, its reflectance near 633 nm missed the measured one by 4 percentage points in the median, but by 19 to 28 in copper, TiN and AuAl₂, and in an earlier test by 38 in VN."}, "notes": ["The spectrum is that of independent particles, without local fields or spin–orbit coupling. The free electrons' damping isn't calculated, but taken as 0.1 eV. The transitions between bands are smeared by 0.1 eV, and their lifetimes, which would smooth peaks and dips, are left out.", "A reflectance is a flat surface's at normal incidence, and the colour is that of its mirror reflection in daylight. They and ε are means over polarisations. The film is free-standing and has that mean ε, and the sunlight is AM1.5G. The sphere is far smaller than the wavelength, and a value for a range is a mean over photon energy. The dip is the lowest clear local minimum from 390 to 750 nm, and its place is only rough.", "The lowest plasmon is taken as the first energy at which ε₁ rises through zero with an ε₂ under 2, or under 5 if that zero is sharp. The strongest peak of energy loss can lie far higher. Over 8 eV ε₁ often grazes zero, so the plasmon can be many eV wide, and another zero could have counted. Its energy hasn't been tested against measurement."], "values": {"unscreened_plasma_energy_of_free_electrons_eV": 3.41, "least_unscreened_plasma_energy_over_polarisations_eV": 2.96, "polarisation_of_plasmon_and_onset": "across c", "lowest_plasmon_eV": 20.57, "interband_onset_eV": null, "reflectance_percent": {"450 nm": 62, "550 nm": 69, "633 nm": 64, "650 nm": 63}, "permittivity_at_633_nm": {"ε1": 5.9, "ε2": 46}, "dip_in_reflectance": {"wavelength_nm": 400, "reflectance_percent": 60}, "interband_ε2": {"0.5 eV": 26, "0.75 eV": 28, "1 eV": 40, "1.25 eV": 42, "1.5 eV": 42, "2 eV": 46, "3 eV": 17, "5 eV": 5.5}, "colour_CIELAB": {"L*": 86, "a*": -3, "b*": 4, "C*": 5}, "sunlight_absorbed_by_an_opaque_piece_percent": 38, "daylight_through_a_10_nm_film_percent": 11, "width_of_hyperbolic_range_eV": 0.0, "absorption_of_a_small_sphere_in_water_um2_per_um3": {"400 to 700 nm": 10, "700 to 1350 nm": 2.8}, "mean_interband_ε2_from_800_to_2500_nm": 37}, "structure": {"cell": {"a": 3.895, "c": 7.714}, "sites": [["Ti", "1a", 0, 0, 0], ["Pd", "1c", 0.5, 0.5, 0], ["Pd", "1d", 0.5, 0.5, 0.5], ["Pd", "4i", 0, 0.5, 0.2498], ["Al", "1b", 0, 0, 0.5]], "relaxed_in": "r²SCAN", "starting_structure": "a calculated one from the Alexandria database"}, "ground_state": {"method": "r²SCAN", "program": "dft", "energy_above_hull_meV_per_atom": 0, "magnetic_order": "none"}, "notes_on_the_results": {"notes": ["The free electrons' plasma energy is 3.41 eV (3.6 across c and 3.0 along c). The plasmon is given for light polarised across c, where the crystal conducts best. That polarisation's ε₁ first rises through zero at 0.50 eV, but with an ε₂ of 32 that is too damped to count as a plasmon. The lowest zero that is sharp, or has little loss, is the plasmon at 20.57 eV.", "Up to 8 eV, the mean ε₂ of the transitions between bands has local peaks of 44 at 1.3 eV and 46 at 2.0 eV. For light polarised across c, the ε₂ of the transitions between bands is already over 1 at 0.3 eV, the lowest energy that is looked at, so no onset is given. A clear window, in which it stays under 1 just above the plasmon, is looked for only where the plasmon lies under 5 eV.", "At 633 nm, depending on the polarisation, it reflects 65% across c and 62% along c, a contrast of 4 points by the unrounded values.", "The absorption of a small sphere of it in water has no strong, clear peak between 0.5 and 5 eV, but rises to 96 μm² per μm³ by 5 eV. The sphere's plasmon needs ε₁ near −3.5 and a small ε₂.", "From 0.38 eV to 0.49 eV, ε₁ is negative for one polarisation and positive for another, and that is the widest of several such stretches. But to count as hyperbolic it has to be larger in size than ε₂ in both, and no such range is 0.05 eV wide. Within that stretch it comes nearest at 0.44 eV, where ε is −11 + 33i across c and 13 + 43i along c."]}, "run_times": {"this_property": ["r²SCAN single point with independent-particle optics (8 atoms, 486 k-points, 134 bands, k·p interpolation between the k-points): 2.2 min on 4 vCPUs (AMD EPYC)."]}}